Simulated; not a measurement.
{"formula": "TaNb2Au2", "space_group": "I4/mmm", "property": "orbital make-up of the electronic states", "method": {"name": "r²SCAN, with Löwdin's projections of the states", "program": "our DFT code", "known_error": "In our tests on 61 crystals, our DFT code and VASP agreed within 0.05 eV on a centre and 1 point on a share nine times in ten, but another choice of orbitals often changes a share by 10 to 60% of itself, and typically moves a centre by 0.1 eV, or by 0.3 for an early metal's d and 0.7 for a metal's p."}, "notes": ["Our DFT code projects the states on free atoms' orbitals, made orthogonal by Löwdin's method, and our own script averages over energy, so counts and shares are approximate.", "A shell's centre is the mean energy of the middle 80% of its filled states, over all its element's atoms, and its marks are the means around their 10% and 90% points. Its count includes its share of the bonds, so a formally empty shell has one too.", "Energies are from the Fermi level, and states are counted down to −12 eV, or −17 for Ta 5d and Nb 4d. A shell may have gaps between its marks, so its centre is a mean and needn't be a level. Weight in a distant band can pull a mark far out, and the centre too.", "Densities of states are of both spins, and are converged to about 5%, except beside narrow peaks and in dips. Those at the Fermi level are averaged over about 0.1 eV, so beside a steep edge they take in its tail.", "The rest of the states lies in shells that aren't named, such as most elements' outer s, or in no orbital, as between the atoms. Most metals' empty p shells aren't projected on, so their neighbours' counts and shares take in part of that weight.", "These states are calculated without spin–orbit coupling, which would split Au 5d and Ta 5d."], "values": {"filled_shells": {"Ta 5d": {"electrons_per_atom": 4.0, "centre_eV": -1.84, "lower_mark_eV": -4.2, "upper_mark_eV": -0.6}, "Nb 4d": {"electrons_per_atom": 4.3, "centre_eV": -2.2, "lower_mark_eV": -5.5, "upper_mark_eV": -0.5}, "Au 5d": {"electrons_per_atom": 9.6, "centre_eV": -5.18, "lower_mark_eV": -6.6, "upper_mark_eV": -3.3}}, "states_at_the_fermi_level_per_eV_per_atom": 0.69, "mean_states_per_eV_per_atom_in_ranges_from_the_fermi_level": {"−1.5 to 0 eV": 0.89, "−0.3 to 0 eV": 0.65, "0 to 0.3 eV": 0.6, "0 to 1.5 eV": 0.66}, "shares_at_the_fermi_level_percent": {"Nb 4d": 61, "Ta 5d": 15, "Au 5d": 6, "the rest": 18}, "states_at_the_fermi_level_per_eV_per_atom_of_its_element": {"Ta 5d": 0.52, "Nb 4d": 1.05, "Au 5d": 0.11}}, "structure": {"cell": {"a": 3.395, "c": 15.317}, "sites": [["Ta", "2a", 0, 0, 0], ["Nb", "4e", 0, 0, 0.3993], ["Au", "4e", 0, 0, 0.1994]], "relaxed_in": "r²SCAN", "starting_structure": "a calculated one from the Open Quantum Materials Database"}, "ground_state": {"method": "r²SCAN", "program": "our DFT code", "energy_above_hull_meV_per_atom": 5, "magnetic_order": "none"}, "notes_on_the_results": {"notes": ["Within 1.5 eV of the Fermi level the density of states, per eV and atom and averaged over about 0.1 eV, is highest (1.23) at −1.40 eV. It stays above half of that from −2.43 to −0.43 eV, which reaches beyond those 1.5 eV. Within 1.5 eV of the Fermi level it is lowest (0.40) at +0.55 eV."]}, "run_times": {"this_property": ["Our DFT code, r²SCAN single point with density of states (5 atoms, 11×11×11 k-mesh, 20×20×20 k-mesh for the density of states): 18 s on 16 vCPUs (AMD EPYC)."]}}